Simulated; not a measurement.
{"material": "amorphous Zn₅₂Si₃₀W₁₈ oxide", "nominal_atomic_percent": {"O": 62.41, "Si": 11.28, "W": 6.77, "Zn": 19.55}, "how_its_cells_were_made": "The learned potential PET-MAD-S 1.6 cooled 6 melts of about 100 atoms (starting temperature 3100 to 4300 K) at 69 to 94 K/ps, with its pressure corrected to DFT's, to 45% of their starting temperature, and then to 300 K in a few ps. VASP, in r²SCAN+rVV10 without spin, then relaxed each glass's atoms and volume at 0 K. Springs kept the hot anions from pairing. So fast a quench leaves more disorder than a real glass has, and the composition may really crystallise or unmix.", "cell": "Number 4 of 6. One cell's values scatter about the glass's.", "atoms_in_the_cell": {"O": 62, "Si": 11, "W": 7, "Zn": 19}, "structure": {"method": "A learned potential's quench, last relaxed in r²SCAN+rVV10 by our DFT code.", "cubic_cell_side_angstrom": 10.911, "positions_angstrom": {"O": [[5.76, 7.09, 3.13], [9.74, 4.18, 8.87], [6.6, 2.52, 1.84], [10.52, 2.09, 7.02], [4.56, 3.72, 7.11], [7.94, 6.28, 4.46], [4.33, 1.23, 1.88], [4.55, 3.84, 2.3], [1.35, 0.32, 3.95], [1.76, 5.54, 9.6], [3.45, 10.33, 9.92], [9.96, 1.19, 10.53], [2.11, 7.16, 4.83], [9.89, 9.32, 1.49], [4.38, 6.01, 10.64], [1.15, 5.59, 6.58], [6.47, 0.61, 10.55], [3.22, 6.93, 2.37], [6.4, 0.65, 3.67], [7.38, 8.82, 10.88], [5.2, 1.57, 8.35], [8.39, 3.28, 0.15], [4.45, 1.48, 4.92], [6.02, 10.45, 6.03], [1.9, 2.26, 2.38], [7.16, 2.86, 7.45], [0.42, 8.34, 3.27], [9.31, 10.48, 5.18], [2.53, 4.57, 1.06], [7.5, 8.84, 4.15], [6.61, 5.05, 0.76], [1.03, 10.3, 10.87], [9.59, 9.52, 9.8], [2.89, 9.54, 1.63], [8.33, 4.31, 2.68], [1.05, 6.75, 1.16], [2.93, 7.98, 7.48], [8.19, 7.22, 2.1], [0.3, 0.16, 8.48], [1.71, 2.74, 5.01], [5.83, 8.75, 8.57], [5.71, 3.96, 9.49], [0.78, 2.63, 9.35], [8.08, 0.27, 1.78], [6.38, 4.19, 4.54], [2.67, 8.04, 10.44], [3.68, 4.82, 4.7], [4.25, 9.87, 4.08], [2.36, 1.56, 7.59], [9.62, 6.96, 10.45], [5.67, 6.69, 6.86], [5.68, 9.83, 1.66], [10.86, 3.86, 0.76], [0.64, 5.37, 3.46], [0.68, 9.01, 6.05], [8.08, 10.66, 7.77], [0.22, 7.32, 8.01], [9.05, 4.06, 5.26], [10.44, 2.25, 3.43], [6.69, 6.37, 9.33], [3.4, 2.5, 10.61], [7.99, 7.81, 7.47]], "Si": [[7.31, 7.4, 3.47], [7.44, 3.8, 1.36], [1.02, 1.9, 3.81], [10.65, 10.69, 10.0], [5.26, 0.06, 4.71], [5.85, 5.37, 10.26], [6.5, 7.35, 8.01], [5.67, 3.11, 8.11], [2.48, 9.59, 0.09], [0.83, 1.67, 8.03], [7.91, 4.67, 4.34]], "W": [[1.45, 6.96, 3.06], [6.37, 0.52, 1.4], [1.46, 7.53, 6.64], [8.88, 8.17, 0.66], [10.1, 3.06, 10.34], [3.37, 2.78, 1.44], [2.51, 6.14, 0.13]], "Zn": [[7.7, 9.27, 6.11], [0.29, 5.34, 8.33], [10.33, 3.99, 2.77], [9.45, 7.89, 8.7], [8.98, 3.41, 7.02], [6.64, 0.87, 7.25], [1.83, 4.65, 5.07], [3.35, 2.47, 6.14], [3.99, 8.76, 8.87], [9.65, 0.34, 6.89], [3.55, 1.18, 9.17], [8.23, 10.64, 3.61], [4.54, 8.56, 2.59], [4.56, 5.59, 3.22], [5.02, 5.22, 5.96], [7.21, 10.04, 9.4], [5.6, 2.64, 3.75], [0.05, 9.87, 4.41], [2.97, 10.85, 3.0]]}}, "density": {"method": "The volume that VASP's r²SCAN+rVV10 gave after the learned potential's quench.", "known_error": "It was 4% from the measured density (root mean square) in 45 oxide glasses and dense films.", "g_per_cm3": 4.9}, "thermal_conductivity": {"method": "Calculated by the harmonic theory of Allen and Feldman, in r²SCAN+rVV10 without spin, by our plane-wave PAW DFT code. That relaxed the cell's atoms again at its volume, to 0.003 eV/Å, and found its force constants by perturbation theory, at 500 eV and Γ. They were interpolated to 4×4×4 wavevectors, with the long-ranged forces of the Born charges. A mode's diffusivity sums its couplings to the others by the heat flux, and we gave that sum's delta function a Gaussian's standard deviation of 1.1 meV, which is four spacings of the lower half of the modes. The modes have Bose–Einstein statistics, and the structure is frozen at every temperature. Anharmonicity, the long free paths of sound waves, any electrons' heat and a film's interfaces are left out.", "known_error": "It usually reads low, and it failed its check on films. For about 55 bulk oxide glasses at room temperature, it gave a median 0.8 of the measured value, and 0.65 to 1.1 for eight in ten. About a quarter of those were measured as diffusivities, which we multiplied by our own heat capacities. For 19 oxide and nitride films the median was 0.8 too, but that range was 0.5 to 1.6, and it predicted the changes between one laboratory's films no better than assuming none. In–Zn and In–Ga–Zn oxides read 0.45 to 0.75, and no oxide of Hf or Zr could be checked. Other temperatures are nearly unchecked, and the cold values can be much lower still, as Si₃N₄'s was at 100 K.", "at_300_k_w_per_m_k": 0.596, "along_x_y_and_z_at_300_k_w_per_m_k": [0.55, 0.647, 0.591], "by_temperature_w_per_m_k": {"100 K": 0.367, "150 K": 0.464, "200 K": 0.524, "250 K": 0.566, "300 K": 0.596, "400 K": 0.637, "500 K": 0.662, "600 K": 0.678}}, "dielectric_response": {"method": "Perturbation theory in r²SCAN+rVV10 by our DFT code, on a shifted 2×2×2 mesh, with the ions' part from the harmonic modes at Γ. One soft mode can dominate that part in a cell.", "known_error": "These weren't themselves checked against measurements. In 356 oxide cells both constants were a median 2% above those of a method in VASP, whose static constant erred by about 25% against measured oxides. That one was 1.6 to 1.8 times too high for five of nine films with much La or Zr, and only 0.4 to 0.6 of the four highest measured constants, those of Nb₂O₅, SrTa₂O₆, LaLuO₃ and a bismuth borate.", "electronic_dielectric_constant": 3.33, "static_dielectric_constant": 10.4, "mean_born_charges_e": {"O": -1.86, "Si": 3.38, "W": 5.25, "Zn": 2.19}}, "run_times": ["r²SCAN+rVV10 relaxation, perturbation theory with a field and Allen–Feldman sums in our DFT code (99 atoms): 516 s on 16 vCPUs (AMD EPYC)."]}